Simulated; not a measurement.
{"formula": "Ga2O3", "space_group": "C2/m", "property": "the elastic constants, and the bulk, shear and Young's moduli", "method": {"name": "small strains, starting from the crystal as relaxed in LDA", "program": "our DFT code", "run_in": "LDA", "as_run": ["Our DFT code strained the relaxed crystal, in LDA."], "in_general": "The cell is strained slightly along each independent direction, its atoms are relaxed, and the elastic constants are read from the stresses, in the ground state's own method and magnetic order. The moduli are Hill's means for a dense polycrystal at 0 K. They say how a perfect crystal gives at first, and nothing of when it yields or breaks. Our DFT code, VASP or ABINIT gives the forces and stresses, and our own scripts fit the constants to them. Outside our DFT code they also relax the atoms, and they correct VASP's stress for its cutoff."}, "notes": ["Our DFT code strained the relaxed crystal, in LDA."], "structure": {"cell": {"a": 12.135, "b": 3.016, "c": 5.751, "beta": 103.75}, "sites": [["Ga", "4i", 0.0907, 0, 0.295], ["Ga", "4i", 0.3411, 0, 0.1857], ["O", "4i", 0.1657, 0, 0.6093], ["O", "4i", 0.1731, 0, 0.0622], ["O", "4i", 0.4964, 0, 0.7559]], "relaxed_in": "LDA", "starting_structure": "a measured one from the Crystallography Open Database"}, "values": {"bulk_modulus_in_GPa": 183, "shear_modulus_in_GPa": 78, "Young's_modulus_in_GPa": 204}, "notes_on_the_results": {"notes": ["Elastic constants in GPa (atoms relaxed under strains of about 1%, x along a and y in the plane of a and b): C₁₁ = 240, C₁₂ = 125, C₁₃ = 143, C₂₂ = 355, C₂₃ = 90.4, C₃₃ = 352, C₄₄ = 57.4, C₅₅ = 69.0, C₆₆ = 96.2, C₁₅ = −18.9, C₂₅ = 11.3, C₃₅ = 8.3, C₄₆ = 20.0.", "A polycrystal, by Hill's mean: bulk modulus 183 GPa, shear modulus 77.6 GPa, Young's modulus 204 GPa, Poisson's ratio 0.31."]}, "run_times": {"this_calculation": ["Our DFT code, LDA relaxation in a fixed cell for the elastic constants, 5 runs (10 atoms, 200 k-points): from 13 s (2 steps) to 23 s (6 steps) on 4 vCPUs, summing to 89 s.", "Our DFT code, LDA relaxation in a fixed cell for the elastic constants, 4 runs (10 atoms, 200 k-points, 5 steps): 19 to 26 s each on 16 vCPUs (Intel Xeon), summing to 92 s.", "Together these used 30 vCPU-minutes."]}}